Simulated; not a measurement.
{"formula": "Sc5AgIn6", "space_group": "Immm", "property": "Bader charges", "method": {"name": "r²SCAN, with Bader's analysis of the density", "program": "our DFT code", "known_error": "In our tests on over 100 crystals, our DFT code's and VASP's mean charges of an element differed by 0.01 e in the median, and by about 0.3 e at most, in perchlorates, where our DFT code's match a calculation with all the electrons."}, "notes": ["Sites are numbered by element in the order of the structure's list, and are given only where an element's atoms differ by 0.05 e or more.", "A Bader charge is not an oxidation state: in a salt it's usually smaller, and in an alloy it also counts how the atoms share the space.", "Our own script averages the atoms' charges, and gives any maximum of the density on a bond between two like atoms of a non-metal or metalloid to those atoms.", "Electrons between the atoms, as in an electride, count as an atom's unless the density has a maximum there.", "The remaining notes are on the crystal's structure and ground state.", "r²SCAN can give a metal moments that are too large, or that the real one lacks, and can choose the wrong order."], "structure": {"cell": {"a": 4.491, "b": 8.629, "c": 13.617}, "sites": [["Sc", "2a", 0, 0, 0], ["Sc", "4i", 0, 0, 0.3397], ["Sc", "4j", 0.5, 0, 0.1652], ["Ag", "2d", 0.5, 0, 0.5], ["In", "4h", 0, 0.2483, 0.5], ["In", "8l", 0, 0.2511, 0.1683]], "relaxed_in": "r²SCAN", "starting_structure": "a calculated one from the Alexandria database"}, "values": {"mean_charges_e": {"Sc": 1.31, "Ag": -0.52, "In": -1.0}, "charges_of_unlike_sites_e": {"Sc1": 1.22, "Sc2": 1.39, "Sc3": 1.28, "In1": -0.89, "In2": -1.06}, "mean_basin_volumes_Å3": {"Sc": 13.5, "Ag": 22.5, "In": 29.0}}, "ground_state": {"method": "r²SCAN", "program": "our DFT code", "energy_above_hull_meV_per_atom": 42, "magnetic_order": "antiferromagnetic"}, "run_times": {"this_property": ["Our DFT code, r²SCAN single point with Bader charges (24 atoms, 200 k-points, spin-polarised): 97 s on 16 vCPUs (AMD EPYC)."]}}